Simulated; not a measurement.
{"reaction": "[TiOF(H₂O)₄]⁺ + e⁻ ⇌ [TiF(OH)₂(H₂O)₃]", "what": "Reduction of Ti(IV) with 1 × fluoride, at a net charge of +1, to Ti(III), with no proton", "ligand": {"name": "fluoride", "as_a_neutral_molecule": "HF", "SMILES_without_its_movable_protons,_and_with_its_donors_numbered": "[F-:1]"}, "about": "An equilibrium in water at 25 °C and infinite dilution, of the sort that decides what wet etches, cleans and polishes dissolve and keep in solution. A complex here has one central atom, and is given in its lowest form found, with whatever number of bound waters that has. Ions and ligands are crossed to fill series, so many of these species would really precipitate, polymerise or react further, or form too slowly to be seen, and none of that is considered.", "series": ["Reduction of M(IV) with 1 × fluoride, at a net charge of +1, to M(III), with no proton", "Reduction of Ti(IV) with 1 × L, at a net charge of +1, to Ti(III), with no proton", "Reduction of Ti(IV) with n × fluoride, at a net charge of +1, to Ti(III), with no proton", "Reduction of Ti(IV) with 1 × fluoride, at a net charge of q, to Ti(III), with no proton"], "method": {"solvent": "There are two models of the water, both inside a continuum. The fuller one gives each solute 12 explicit outer waters, beyond any that are bound to its centre. The other has no outer waters. The continuum has no hydrogen bonds, and hydrates small or highly charged ions too weakly, so without outer waters a reaction that neutralises charge is often too favourable by many powers of ten.", "structures": "The learned potential OrbMol-v2, with a cheap continuum and corrections from DFT, searched the number of bound waters, the donors, the protons' places, the shape and the conformation. The lowest forms were then relaxed in B3LYP-D4 by PySCF, in C-PCM water with SMD's radii, with def2-SVP on H to F, def2-TZVP on heavier atoms (less the main groups' f functions), and diffuse functions on N, chalcogens and halogens. They were ranked by their free energy in ωB97M-V, the main method, less 8 kJ/mol for each bound water, which is our estimate of its gain from outer waters. The lowest was given outer waters, as were any close second and any likely form with one or two more bound waters, which may last only among outer ones. The lowest of those was then taken, by that method and the potential's vibrations, or by DFT's own where those were in doubt. It's used in every method. The model with no outer waters uses the form from which that cluster was begun, which needn't be its own lowest. Except under its clusters, a species is described below as it is with no outer waters.", "outer_waters": "The learned potential searched about 250 arrangements of the outer waters on that form, and B3LYP-D4 relaxed the whole of the likeliest cluster in which the solute keeps its protons and ligands. Its vibrations are from one-sided differences of DFT's forces, less the potential's estimate of their anharmonic error. A solute X has the chemical potential of X(H₂O)₁₂, less that of (H₂O)₁₂ at a twelfth of the liquid's concentration. One minimum so stands for the liquid's many arrangements. Bound waters may come off as it relaxes, which leaves more than 12 outer ones, and those further ones are subtracted at water's own chemical potential. The solute's conformation isn't searched again among the waters, so it may keep an inner hydrogen bond that they would really open. A free ligand, or an ion with only water's ligands, usually has the mean of two or three independent searches. Any CCSD(T) value with outer waters is ωB97M-V's, plus what CCSD(T) changes in the reaction without them, in which each proton is for this counted as H₃O⁺ less H₂O. There is none if a species has another form among the waters.", "free_energies": "All methods share the terms for nuclear motion: a rigid rotor with B3LYP-D4's unscaled harmonic vibrations, from differences of its forces, with Grimme's free-rotor entropy for modes under about 100 cm⁻¹. Small imaginary wavenumbers, which waters' nearly free turns often give, count as real. The terms include the spin's multiplicity and the symmetry number, which for a complex and its clusters is that of its donors on the nearest ideal polyhedron, halved if it's chiral and its ligand isn't. A linear complex has the whole molecule's, if that is larger. Other forms, conformers and orbital degeneracy aren't counted. Solutes are at 1 mol/L, and water is the pure liquid.", "stand_ins": "So it searched again, with a closed-shell element standing in for the centre, for the outer waters of [TiOF(H₂O)₄]⁺, and for the outer waters of [TiF(OH)₂(H₂O)₃]. DFT relaxed both results with the real element, and the second was taken if it was clearly lower or a new form.", "energies": "Final energies are single points by PySCF, in the def2-TZVPD basis with density fitting, in SMD's continuum of water at 25 °C, with SMD18's radii for Br and I and at least 2 Å for each metal. Elements past Kr have def2's scalar-relativistic core potentials, and there is no other relativity, no spin–orbit coupling and no counterpoise correction. The second continuum is C-PCM, with 1.2 times the van der Waals radii (1.32 Å for H, and at least 2.4 Å for metals) and no surface tensions. The values in a vacuum are on the same structures. There most ions with two or more negative charges don't bind their last electrons, which only the basis holds in. Open shells are unrestricted. Several fillings of the centre's open shell were tried where its levels lie close.", "water": "With outer waters, a water molecule's chemical potential is the step from (H₂O)₁₂ to (H₂O)₁₃, by the means of about 16 searches of each. Without them, it's that of one molecule in the continuum, at 55.34 mol/L.", "protons": "With outer waters, the proton's chemical potential is calculated, as the step from (H₂O)₁₂ to H⁺(H₂O)₁₂. Without them it isn't calculated: its hydration free energy is −1112.5 kJ/mol, which Tissandier and colleagues derived from measurements (as given by Kelly, Cramer and Truhlar, J. Phys. Chem. B 111, 408).", "electrons": "The electron is at the standard hydrogen electrode, with H₂ gas at 1 bar calculated in the same method.", "properties": "Charges, spins and Wiberg's bond orders are of ωB97M-V's orbitals in SMD, in intrinsic atomic orbitals that are built on the free atoms' Hartree–Fock orbitals. The frontier levels are that calculation's too, where the lowest empty one is often a diffuse state, and the dipole is about the centre of mass.", "tests": "Of 464 species that were searched again with twice the starts, 13 came out over 14 kJ/mol lower with outer waters, which is 2.5 powers of ten in a constant, and 13 as much higher. The largest fall was 25 kJ/mol. Of 925 searches of outer waters on ions that had several, 1 ended over 25 kJ/mol above their middle one, or the lower of two. Such a stray is left out, but wouldn't be noticed in a complex with a ligand, which nearly always has only one. In 189 reactions with no outer waters, ωB97M-V/def2-QZVPPD was 2.9 kJ/mol from the main method on average (4.2% of their free energies' mean size). In 189 reactions with no outer waters, ωB97M-V by Psi4 was 0.9 kJ/mol from the main method on average (1.3% of their free energies' mean size).", "runs": "The runs below include those on rival forms, whose warnings needn't apply to the forms that are used."}, "results": [{"model": "with 12 outer waters", "equation": "[TiOF(H₂O)₄]⁺ + e⁻ ⇌ [TiF(OH)₂(H₂O)₃]", "known_error": "Against 76 potentials that were measured, or follow from measured constants, ωB97M-V's values with 12 outer waters were 0.20 V off on average (34% of their mean size), with a mean error of +0.12. The other methods' average misses were: PBE0-D3(BJ) 0.19, r²SCAN-D4 0.31, CCSD(T) 0.08 (on 12). Between like-charged cases that differ only in the ion or the ligand, the 104 changes were off by 35% of their measured mean size, and 96% of the 83 of 0.2 V or more had the right sign. Within one oxidation state, the 46 changes were off by 14% of their measured mean size, and 100% of the 35 of 0.2 V or more had the right sign. The check of ωB97M-V, whose marks were 0.3 V, 50% and 85%, was passed. For the 4 with this case's charges, the mean error was +0.19. Too few have this ion or this ligand to give an error for those.", "scatter": "Independent searches of one solute's outer waters scatter by about 6 kJ/mol, which here is a standard deviation of about 0.08 in the value.", "standard potential against the hydrogen electrode, in V": {"ωB97M-V": -0.3, "PBE0-D3(BJ)": -0.38, "r²SCAN-D4": -0.83}, "agreement": "The 3 methods agree in sign, and span 0.53, or 177% of ωB97M-V's value. They share the structures and the model of the water, whose errors aren't in that spread."}, {"model": "with no outer waters", "equation": "[TiOF(H₂O)₄]⁺ + e⁻ ⇌ [TiF(OH)₂(H₂O)₃]", "known_error": "Against 76 potentials that were measured, or follow from measured constants, ωB97M-V's values with no outer waters were 0.47 V off on average (83% of their mean size), with a mean error of +0.43. The other methods' average misses were: PBE0-D3(BJ) 0.36, r²SCAN-D4 0.27, LC-ωPBE-D3(BJ) 0.44, CCSD(T) 0.29 (on 12). Between like-charged cases that differ only in the ion or the ligand, the 104 changes were off by 29% of their measured mean size, and 99% of the 83 of 0.2 V or more had the right sign. Within one oxidation state, the 46 changes were off by 18% of their measured mean size, and 100% of the 35 of 0.2 V or more had the right sign. The check of ωB97M-V, whose marks were 0.3 V, 50% and 85%, was missed. For the 4 with this case's charges, the mean error was +0.48. Too few have this ion or this ligand to give an error for those.", "standard potential against the hydrogen electrode, in V": {"ωB97M-V": -0.21, "PBE0-D3(BJ)": -0.48, "r²SCAN-D4": -0.87, "LC-ωPBE-D3(BJ)": -0.34}, "agreement": "The 4 methods agree in sign, and span 0.66, or 314% of ωB97M-V's value. They share the structures and the model of the water, whose errors aren't in that spread.", "in_another_continuum": {"ωB97M-V in C-PCM": -0.05}}], "free_energy's_parts_kJ_per_mol, with H₂ as the reductant": {"ωB97M-V energy in a vacuum": 905.7, "ωB97M-V SMD solvation": 257.3, "the protons' cited hydration": -1112.5, "B3LYP-D4 nuclear motion, with spin and symmetry": -30.5, "total with no outer waters": 19.9, "ωB97M-V change to the model with outer waters": 9.0, "total with 12 outer waters": 28.9}, "species": [{"species": "[TiOF(H₂O)₄]⁺", "spin": "singlet", "coordination_number": 6, "shape": "distorted octahedral", "opposite_each_other": ["F and H₂O", "H₂O and H₂O", "H₂O and O"], "bonds_to_the_centre": [{"donor": "F", "B3LYP-D4_lengths_Å": [1.84], "ωB97M-V_bond_orders": [0.71]}, {"donor": "O", "B3LYP-D4_lengths_Å": [1.632], "ωB97M-V_bond_orders": [2.0]}, {"donor": "H₂O", "B3LYP-D4_lengths_Å": [2.104, 2.105, 2.149, 2.387], "ωB97M-V_bond_orders": [0.36, 0.36, 0.31, 0.16]}], "ωB97M-V_charges_e": {"Ti": 1.46, "F": -0.56, "H₂O, on average": 0.18, "O": -0.63}, "most_positive_proton": {"on": "O", "ωB97M-V_charge_e": 0.45, "B3LYP-D4_bond_length_Å": 0.972}, "ωB97M-V_levels_eV": {"highest filled": -11.603, "lowest empty": 0.438}, "ωB97M-V_dipole_D": 15.43, "ωB97M-V_SMD_solvation_energy_kJ_per_mol": -418.2, "B3LYP-D4_zero_point_energy_kJ_per_mol": 271.5, "symmetry_number": 1, "searched": {"relaxations by the learned potential": 264, "constitutions ranked by DFT": 20, "forms that DFT began to relax": 7}, "other_forms": [{"form": "[TiF(OH)₂(H₂O)₃]⁺", "spin": "singlet", "shape": "octahedral", "donors": {"F": 1, "H₂O": 3, "OH": 2}, "free_energy_above_it_with_no_outer_waters_kJ_per_mol": {"ωB97M-V": -5.0, "PBE0-D3(BJ)": -8.9, "r²SCAN-D4": -15.1, "LC-ωPBE-D3(BJ)": -0.6}}, {"form": "[TiF(OH)₂(H₂O)₂]⁺", "spin": "singlet", "shape": "trigonal bipyramidal", "donors": {"F": 1, "H₂O": 2, "OH": 2}, "free_energy_above_it_with_no_outer_waters_kJ_per_mol": {"ωB97M-V": 16.9, "PBE0-D3(BJ)": 8.9, "r²SCAN-D4": 9.0, "LC-ωPBE-D3(BJ)": 16.7}}], "B3LYP-D4_harmonic_wavenumbers_cm⁻¹": "66 80 107 111 132 150 160 173 179 202 210 222 230 261 268 281 341 347 383 417 424 496 587 631 643 688 993 1575 1578 1579 1628 3732 3734 3749 3763 3808 3809 3824 3839", "B3LYP-D4_atoms_Å": "Ti 0.000 0.000 0.000; F -0.667 1.292 -1.128; O 0.242 -1.323 -1.618; O 0.335 1.425 1.512; O 1.395 -1.265 1.035; O -1.308 -0.707 0.672; O 2.086 0.817 -0.824; H 0.046 -2.267 -1.491; H 0.099 1.209 2.430; H 2.328 -1.022 1.153; H 1.068 -1.272 -2.129; H 2.061 1.726 -1.162; H 2.900 0.759 -0.298; H 1.194 1.881 1.540; H 1.103 -1.662 1.873", "forms_compared_with_outer_waters": {"about": "Each is from its own search, and as DFT left it. Their free energies are by ωB97M-V and the learned potential's vibrations, and are unsure by about 10 kJ/mol. ", "forms": [{"form": "[TiOF(H₂O)₄]⁺", "spin": "singlet", "shape": "octahedral", "donors": {"F": 1, "H₂O": 4, "O": 1}, "free_energy_kJ_per_mol": 0}, {"form": "[TiF(OH)₂(H₂O)₃]⁺", "spin": "singlet", "shape": "octahedral", "donors": {"F": 1, "H₂O": 3, "OH": 2}, "free_energy_kJ_per_mol": 19}]}, "its_clusters_with_outer_waters": [{"hydrogen_bonds_given_to_the_outer_waters": 8, "hydrogen_bonds_taken_from_them": 4, "ωB97M-V_charge_on_them_e": 0.48, "B3LYP-D4_bonds_to_the_centre_Å": {"F": [1.874], "O": [1.645], "H₂O": [2.02, 2.104, 2.123, 2.489]}, "ωB97M-V_chemical_potential_less_that_with_no_outer_waters_kJ_per_mol": -27.3}], "the_first_cluster's_B3LYP-D4_atoms_Å": "Ti 0.000 0.000 0.000; F -0.672 1.394 -1.058; O 0.340 -1.056 -1.788; O 0.143 1.219 1.605; O 1.367 -1.328 0.936; O -1.323 -0.851 0.483; O 2.192 0.998 -0.625; H 0.629 -1.995 -1.661; H -0.112 0.870 2.512; H 2.282 -0.973 1.120; H 0.956 -0.632 -2.442; H 2.254 1.979 -0.601; H 2.899 0.657 -0.025; H 0.796 1.986 1.705; H 1.035 -1.718 1.797; O 1.772 3.232 1.881; H 1.970 3.510 0.961; H 2.607 2.856 2.238; O 0.481 -2.312 3.240; H -0.169 -3.059 3.105; H 1.184 -2.665 3.807; O -0.562 0.132 3.889; H -0.195 -0.778 3.769; H -0.122 0.488 4.676; O 3.740 -0.182 1.243; H 3.893 0.501 1.935; H 4.597 -0.645 1.085; O 3.990 1.939 3.001; H 4.848 2.392 2.961; H 3.844 1.765 3.945; O 2.189 3.777 -0.840; H 3.024 4.143 -1.169; H 1.629 3.615 -1.643; O 6.120 -1.463 0.783; H 6.341 -1.509 -0.161; H 6.118 -2.387 1.078; O 2.049 0.428 -3.243; H 2.812 0.045 -3.703; H 2.359 0.656 -2.330; O 1.101 -3.466 -0.865; H 1.824 -4.032 -1.177; H 1.463 -2.928 -0.130; O -1.559 -3.589 0.090; H -1.575 -2.612 0.212; H -0.673 -3.747 -0.297; O -1.335 -4.217 2.725; H -1.009 -5.124 2.824; H -1.438 -4.079 1.746; O 0.597 2.938 -2.908; H 0.030 2.435 -2.284; H 1.152 2.239 -3.302"}, {"species": "[TiF(OH)₂(H₂O)₃]", "spin": "doublet", "spins_tried": ["doublet"], "ωB97M-V_⟨S²⟩": 0.752, "coordination_number": 6, "shape": "octahedral", "opposite_each_other": ["F and OH", "H₂O and H₂O", "H₂O and OH"], "bonds_to_the_centre": [{"donor": "F", "B3LYP-D4_lengths_Å": [1.909], "ωB97M-V_bond_orders": [0.58]}, {"donor": "OH", "B3LYP-D4_lengths_Å": [1.929, 1.95], "ωB97M-V_bond_orders": [0.71, 0.69]}, {"donor": "H₂O", "B3LYP-D4_lengths_Å": [2.168, 2.255, 2.355], "ωB97M-V_bond_orders": [0.3, 0.25, 0.19]}], "ωB97M-V_charges_e": {"Ti": 1.38, "F": -0.64, "H₂O, on average": 0.14, "OH, on average": -0.57}, "ωB97M-V_spin_on_the_centre": 0.98, "most_positive_proton": {"on": "O", "ωB97M-V_charge_e": 0.435, "B3LYP-D4_bond_length_Å": 0.971}, "ωB97M-V_levels_eV": {"highest filled": -7.588, "lowest empty": 0.562}, "ωB97M-V_dipole_D": 7.4, "ωB97M-V_SMD_solvation_energy_kJ_per_mol": -160.9, "B3LYP-D4_zero_point_energy_kJ_per_mol": 260.5, "symmetry_number": 1, "searched": {"relaxations by the learned potential": 132, "constitutions ranked by DFT": 7, "forms that DFT began to relax": 6}, "other_forms": [{"form": "[TiF(OH)₂(H₂O)₂]", "spin": "doublet", "shape": "trigonal bipyramidal", "donors": {"F": 1, "H₂O": 2, "OH": 2}, "free_energy_above_it_with_no_outer_waters_kJ_per_mol": {"ωB97M-V": 3.7, "PBE0-D3(BJ)": -3.1, "r²SCAN-D4": 2.2, "LC-ωPBE-D3(BJ)": -1.7}}], "B3LYP-D4_harmonic_wavenumbers_cm⁻¹": "78 104 112 122 130 143 149 157 169 181 185 196 215 229 281 292 334 342 356 406 477 487 506 522 540 553 568 641 1567 1573 1576 3750 3754 3763 3789 3818 3826 3828 3841", "B3LYP-D4_atoms_Å": "Ti 0.000 0.000 0.000; F 1.188 1.406 0.507; O 0.959 0.498 -2.092; O -0.952 -0.281 1.678; O -0.673 -1.473 -1.047; O -1.553 1.418 -0.528; O 1.707 -1.327 0.638; H 1.853 0.872 -2.044; H 1.032 -0.264 -2.688; H -0.559 -0.909 2.302; H -1.370 -2.020 -0.657; H -1.711 1.622 -1.464; H -2.429 1.313 -0.121; H 1.799 -2.134 0.105; H 2.582 -0.906 0.621", "its_clusters_with_outer_waters": [{"hydrogen_bonds_given_to_the_outer_waters": 8, "hydrogen_bonds_taken_from_them": 6, "ωB97M-V_charge_on_them_e": 0.01, "B3LYP-D4_bonds_to_the_centre_Å": {"F": [1.914], "OH": [1.983, 1.991], "H₂O": [2.091, 2.287, 2.303]}, "ωB97M-V_chemical_potential_less_that_with_no_outer_waters_kJ_per_mol": -25.4}], "the_first_cluster's_B3LYP-D4_atoms_Å": "Ti 0.000 0.000 0.000; F 0.204 1.644 0.959; O 1.468 0.959 -1.468; O -1.405 -0.802 1.161; O 0.304 -1.637 -1.077; O -1.547 0.720 -1.208; O 1.650 -0.756 1.418; H 2.301 1.402 -1.179; H 1.684 0.385 -2.231; H -1.109 -1.083 2.046; H -0.459 -2.246 -1.042; H -1.452 1.418 -1.927; H -2.438 0.772 -0.790; H 1.968 -1.625 1.077; H 2.472 -0.208 1.478; O 0.323 4.529 -2.212; H 1.058 4.732 -2.810; H 0.753 4.305 -1.345; O 4.103 0.437 1.349; H 4.636 0.538 2.152; H 4.491 -0.330 0.847; O 0.073 0.858 -4.970; H 0.553 0.164 -4.456; H 0.763 1.320 -5.471; O 4.832 -1.633 -0.217; H 4.005 -2.172 -0.212; H 5.529 -2.232 0.091; O 1.462 3.894 0.192; H 2.323 3.490 -0.051; H 0.942 3.122 0.510; O 0.098 -1.290 3.656; H 0.761 -1.113 2.951; H 0.261 -2.206 3.927; O -1.242 2.462 -3.142; H -0.729 1.947 -3.811; H -0.643 3.186 -2.836; O -3.644 0.469 0.533; H -4.322 -0.174 0.280; H -2.892 -0.073 0.912; O -2.192 -2.938 -0.288; H -2.053 -3.746 0.226; H -1.966 -2.193 0.334; O 3.647 2.320 -0.522; H 3.941 1.707 0.198; H 4.424 2.482 -1.078; O 2.401 -2.910 -0.106; H 1.595 -2.539 -0.575; H 2.217 -3.843 0.076; O 1.350 -1.008 -3.408; H 2.041 -1.632 -3.673; H 0.916 -1.386 -2.586"}], "run_times": ["a search by a learned potential (OrbMol-v2, with a cheap continuum), with single points by B3LYP-D4 in C-PCM water in PySCF, 2 runs (3 to 18 atoms): 18 to 118 s each on 8 vCPUs (AMD EPYC, Intel Xeon).", "relaxation of the likeliest forms by B3LYP-D4 in C-PCM water, in PySCF, 2 runs (15 atoms): 359 to 590 s each on 8 vCPUs (AMD EPYC, Intel Xeon).", "a search by a learned potential (OrbMol-v2, with a cheap continuum), with single points and forces by B3LYP-D4 in C-PCM water in PySCF, 2 runs (18 atoms): 204 to 292 s each on 8 vCPUs (AMD EPYC).", "relaxation of the likeliest forms by B3LYP-D4 in C-PCM water, in PySCF, 2 runs (3 to 12 atoms): 17 to 100 s each on 4 vCPUs (AMD EPYC, Intel Xeon).", "vibrations by B3LYP-D4 in C-PCM water, in PySCF, 3 runs (2 to 12 atoms): 5 to 479 s each on 4 vCPUs (AMD EPYC).", "def2-TZVPD single points in PySCF, in four functionals in SMD water, and in ωB97M-V also in C-PCM and a vacuum, 9 runs (2 to 15 atoms): 5 to 405 s each on 4 vCPUs (AMD EPYC, Intel Xeon).", "vibrations by B3LYP-D4 in C-PCM water, in PySCF, 4 runs (12 to 15 atoms): 93 to 293 s each on 16 vCPUs (AMD EPYC).", "a search for forms with more bound waters by a learned potential (OrbMol-v2, with a cheap continuum), with single points by B3LYP-D4 in C-PCM water in PySCF (18 atoms): 61 s on 8 vCPUs (AMD EPYC).", "a search of outer waters by a learned potential (OrbMol-v2, with a cheap continuum), 3 runs (51 atoms): 482 to 1,005 s each on 32 vCPUs (AMD EPYC, Intel Xeon).", "relaxation with outer waters by B3LYP-D4 in C-PCM water, in PySCF, 6 runs (51 atoms): 617 to 1,112 s each on 16 vCPUs (AMD EPYC, Intel Xeon).", "a search of outer waters by a learned potential (OrbMol-v2, with a cheap continuum), with a closed-shell stand-in for the centre, 3 runs (51 atoms): 759 to 1,279 s each on 32 vCPUs (AMD EPYC, Intel Xeon).", "def2-TZVPD single points in PySCF, in three functionals in SMD water, 3 runs (51 atoms): 1,132 to 1,689 s each on 16 vCPUs (AMD EPYC).", "vibrations with outer waters by B3LYP-D4 in C-PCM water, in PySCF, 5 runs (51 atoms): 1,420 to 2,758 s each on 32 vCPUs (AMD EPYC, Intel Xeon).", "relaxation by B3LYP-D4 in C-PCM water, in PySCF (2 atoms): 17 s on 4 vCPUs (AMD EPYC)."]}